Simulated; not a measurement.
{"formula": "La2AuSb", "space_group": "Cmcm", "property": "Mössbauer parameters", "of": {"nucleus": "197Au"}, "method": {"name": "r²SCAN+rVV10", "program": "dft", "known_error": "Those of linear gold(I) were 11 to 38% too small, and those of square-planar gold(III) up to 1.9 mm/s off, most of all where the measured one is near zero."}, "notes": ["Spin–orbit coupling is left out, which can move the gradients at and beside Au and Sb. In our tests it moved some heavy elements' by next to nothing, and Bi's in Bi₂Se₃ by over half.", "The line was fitted to shifts from −1.47 to +2.45 mm/s, so one outside that range may be further off."], "values": {"sites": {"Au": {"isomer_shift_mm_per_s": null, "quadrupole_splitting_mm_per_s": 2.06, "Vzz_1e21_V_per_m2": 19.3, "asymmetry": 0.19, "Vzz_axis": "along a"}}}, "structure": {"cell": {"a": 4.29, "b": 24.54, "c": 4.739}, "sites": [["La", "4c", 0, 0.059, 0.25], ["La", "4c", 0, 0.3187, 0.25], ["Au", "4c", 0, 0.4594, 0.25], ["Sb", "4c", 0, 0.1871, 0.25]], "relaxed_in": "r²SCAN+rVV10", "starting_structure": "a calculated one from the Alexandria database"}, "ground_state": {"method": "r²SCAN+rVV10", "program": "dft", "energy_above_hull_meV_per_atom": 97, "magnetic_order": "none"}, "notes_on_the_results": {"notes": ["The parameters are for atoms at rest. Velocities are for the γ ray of 77.3 keV. The splitting has the sign of eQVzz, for the ground level's tabulated quadrupole moment Q of +547 mb (Stone, IAEA, INDC(NDS)-0833, 2021).", "At Au the isomer shift comes out as +6.68 mm/s.", "By Löwdin's projections in the DFT code, Au's d orbitals hold 9.60 electrons, and dxy + dx²−y² − (dxz + dyz)/2 − dz² is +0.02, with z along the axis of Vzz. These counts move charge from anions to cations, so they compare only between sites with like neighbours, and to about 0.03 electron. A positive imbalance makes Vzz more positive, but uneven p orbitals, which aren't counted, often outweigh it.", "The isomer shift is against a source in Pt, from the density at the nucleus by a straight line that is fitted to the measured shifts of 12 sites. It misses those by nearly a fifth of their range, so the shift isn't given as a value."]}, "run_times": {"this_property": ["r²SCAN+rVV10 single point with electric field gradients (8 atoms, 1,600 k-points): 4.6 min on 4 vCPUs (Intel Xeon).", "r²SCAN+rVV10 single point with electric field gradients on a coarser k-mesh as a check (8 atoms, 800 k-points): 2.9 min on 4 vCPUs (Intel Xeon).", "r²SCAN+rVV10 single point (8 atoms, 432 k-points): 16 s on 16 vCPUs (AMD EPYC).", "Together these used 34 vCPU-minutes."]}}